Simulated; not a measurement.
{"formula": "Li3Cu4CrO8", "space_group": "C2/m", "property": "magnetic ground state among collinear orders", "method": {"name": "r²SCAN+U (U = 3 eV on Cu and 1 eV on Cr)", "program": "dft", "known_error": "On oxides and halides with a U in our tests, it told rightly whether a magnet has a net moment or is an antiferromagnet in 158 of 184, missed measured ordered moments by 0.3 μB on average, and gave an order to 10 of 11 that really have none. Its competing phases and elements may have used any of our builds. Put on one zero, their energies agreed within 0.13 meV per atom in nine of ten, but about one magnetic run in fifty ended in another state."}, "notes": ["The moments are spins alone, and a site's is that within a sphere whose radius is about 0.4 of its atom's shortest bond.", "A label such as Cu1 counts that element's sites, in the structure's order.", "The polarisation is averaged over about 0.1 eV."], "caution": "Some of these results are doubtful; see the notes after them.", "values": {"magnetic_order": "ferrimagnetic", "kind_of_order_is_decided_in_this_method": false, "net_moment_μB_per_formula_unit": 3.0, "magnetisation_T": 0.24, "site_moments_μB": {"Cu1": 0.43, "Cu2": -0.7, "Cu3": 0.54, "Cr": 1.98, "O1": -0.05, "O2": 0.03, "O3": -0.04}, "spin_polarisation_at_fermi_level_percent": 100, "whole_band_gap_of_the_insulating_spin_eV": 1.47, "list_of_orders": [{"order": "parallel spins on Cu3 and Cr with Cu2 opposed", "energy_meV_per_magnetic_atom": -3.7}, {"order": "parallel spins on Cu2, Cu3 and Cr with Cu1 opposed", "energy_meV_per_magnetic_atom": 0}, {"order": "spins opposed in all of the Cr–Cu2 pairs at 2.83 Å, none of the Cu3–Cu3 pairs at 2.83 Å, half of the Cu2–Cu3 pairs at 3.08 Å and none of the Cr–Cu2 pairs at 5.33 Å", "energy_meV_per_magnetic_atom": 3.6}]}, "structure": {"cell": {"a": 10.636, "b": 5.666, "c": 5.583, "beta": 119.7}, "sites": [["Li", "2a", 0, 0, 0], ["Li", "4f", 0.25, 0.25, 0.5], ["Cu", "2b", 0, 0.5, 0], ["Cu", "2c", 0, 0, 0.5], ["Cu", "4e", 0.25, 0.25, 0], ["Cr", "2d", 0, 0.5, 0.5], ["O", "4i", 0.2095, 0, 0.739], ["O", "4i", 0.2906, 0, 0.2643], ["O", "8j", 0.0227, 0.2681, 0.2675]], "relaxed_in": "r²SCAN+U (U = 3 eV on Cu and 1 eV on Cr)", "starting_structure": "a calculated one from the Alexandria database"}, "ground_state": {"method": "r²SCAN+U", "program": "dft", "energy_above_hull_meV_per_atom": 92}, "notes_on_the_results": {"notes": ["By their coarse meshes of k-points, the list's energies can be several meV off.", "The magnetic order is undecided, since the lowest states are too close to rank with confidence. One of them has a net moment of 1.0 μB per formula unit, and the values are for another. Spins are opposed in all of the Cr–Cu2 pairs at 2.83 Å and in none of the Cu3–Cu3 pairs at 2.83 Å. The pairs that O bridges at over 140° are Cu–O–Cu at 3.98 Å (167°), all opposed.", "This is the lowest state found from 32 collinear starts. The list's distances and energies, per magnetic atom, are from rougher runs with fewer k-points, on the structure relaxed from parallel spins. The order that ends lowest has all of Cr–Cu2 at 2.83 Å, none of Cu3–Cu3 at 2.83 Å, all of Cu2–Cu3 at 3.08 Å and all of Cr–Cu2 at 5.33 Å opposed. With the two compared states relaxed and with the full k-points, this state lies 3.6 meV per magnetic atom below the state that is the list's zero. The list leaves out further states, from +10.4 up. The atoms that count as magnetic here are 3/4 of the Cu and all of the Cr.", "The electrons with a U may settle in several states, and this is the lowest that a search found in this cell.", "It is a half-metal, with its gap in the minority spin.", "The crystal comes out as a metal with its U, which suits insulators: a U favours moments, and an order of charges or orbitals that would open a gap can be missed."]}}